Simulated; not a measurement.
{"formula": "EuB2Se4", "space_group": "I422", "property": "orbital make-up of the electronic states", "method": {"name": "r²SCAN, with Löwdin's projections of the states", "program": "our DFT code", "known_error": "In our tests on 61 crystals, our DFT code and VASP agreed within 0.05 eV on a centre and 1 point on a share nine times in ten, but another choice of orbitals often changes a share by 10 to 60% of itself, and typically moves a centre by 0.1 eV, or by 0.3 for an early metal's d and 0.7 for a metal's p."}, "notes": ["Our DFT code projects the states on free atoms' orbitals, made orthogonal by Löwdin's method, and our own script averages over energy, so counts and shares are approximate.", "A shell's centre is the mean energy of the middle 80% of its filled states, over all its element's atoms, and its marks are the means around their 10% and 90% points. Its count includes its share of the bonds, so a formally empty shell has one too.", "Energies are from the valence-band top, and states are counted down to −12 eV, or −17 for Eu 5d, B 2p and Se 4p. A shell may have gaps between its marks, so its centre is a mean and needn't be a level. Weight in a distant band can pull a mark far out, and the centre too.", "The shares of the highest filled and the lowest empty state are means over any states that are degenerate with them. Those within 0.3 eV can differ, since a flatter band nearby can outweigh that state.", "The d shell of Eu is wide enough to take in part of the neighbours' states, so its weight in the filled states can be too high.", "These states are calculated without spin–orbit coupling, which would split Eu 4f and Se 4p.", "The remaining notes are on the crystal's structure and ground state.", "r²SCAN can make the volume of a compound of divalent Eu 5% too small.", "r²SCAN puts europium's filled 4f states too high, so the real gap may be much wider than r²SCAN's.", "r²SCAN can choose the wrong magnetic order, or give one to a crystal that really has none."], "caution": "Some of these results are doubtful; see the notes after them.", "values": {"filled_shells": {"Eu 5d": {"electrons_per_atom": 1.2, "centre_eV": null, "lower_mark_eV": null, "upper_mark_eV": -2.4}, "Eu 4f": {"electrons_per_atom": 7.0, "centre_eV": -0.11, "lower_mark_eV": -0.1, "upper_mark_eV": -0.1}, "B 2p": {"electrons_per_atom": 2.3, "centre_eV": null, "lower_mark_eV": null, "upper_mark_eV": -3.3}, "Se 4p": {"electrons_per_atom": 4.3, "centre_eV": -4.33, "lower_mark_eV": -7.7, "upper_mark_eV": -2.3}}, "shares_within_0.3_eV_of_the_valence_band_top_percent": {"Eu 4f": 98, "Se 4p": 1}, "shares_within_0.3_eV_of_the_conduction_band_bottom_percent": {"Eu 5d": 36, "Se 4p": 19, "Eu 4f": 2, "B 2p": 2, "the rest": 40}, "shares_of_the_highest_filled_state_percent": {"Eu 4f": 93, "Se 4p": 4, "Eu 5d": 3}, "shares_of_the_lowest_empty_state_percent": {"Eu 5d": 38, "Se 4p": 19, "the rest": 42}, "other_spins_edge_below_the_valence_band_top_eV": 1.65, "other_spins_edge_above_the_conduction_band_bottom_eV": 0.21, "top_and_bottom_have_opposite_spins": false}, "structure": {"cell": {"a": 7.48, "c": 5.531}, "sites": [["Eu", "2a", 0, 0, 0], ["B", "4c", 0, 0.5, 0], ["Se", "8j", 0.1462, 0.6462, 0.25]], "relaxed_in": "r²SCAN", "starting_structure": "a calculated one, made by putting other elements into a structure from the Materials Project or the Crystallography Open Database and relaxing it with the learned potential PET-OMat"}, "ground_state": {"method": "r²SCAN", "program": "our DFT code", "energy_above_hull_meV_per_atom": 36, "magnetic_order": "ferromagnetic", "kind_of_order_is_decided_in_this_method": false}, "notes_on_the_results": {"notes": ["Part of Eu 5d lies far down, among the s bands, which pull its lower mark down to −15.0 eV, and can pull its centre too, which comes out at −5.65 eV, so neither is given as a value.", "Part of B 2p lies far down, among the s bands, which pull its lower mark down to −14.8 eV, and can pull its centre too, which comes out at −7.22 eV, so neither is given as a value.", "The rest of the states lies in shells that aren't named, such as most elements' outer s, or in no orbital, as between the atoms. At the conduction-band bottom it is so large that the named shells are a poor description. Most metals' empty p shells aren't projected on, so their neighbours' counts and shares take in part of that weight.", "The remaining notes are on the crystal's structure and ground state.", "The magnetic order is undecided, since the lowest states are too close to rank with confidence.", "The gap depends on the order: in r²SCAN and on the same k-points, another state, with opposed spins and no net moment, has a gap of 0.21 eV."]}, "run_times": {"this_property": ["Our DFT code, r²SCAN single point with density of states (7 atoms, 8×8×8 k-mesh, 13×13×13 k-mesh for the density of states, spin-polarised): 25 s on 16 vCPUs (AMD EPYC)."]}}